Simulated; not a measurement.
{"series": "A free film of β (C2/m) Ga2O3 with (100) faces, 6 layers of cations thick, in a 2×1 cell, at its crystal's own lattice, with n × (O replaced by 2 F) on each face of the cell", "what_changes": "the number n", "about": "These values are gathered from the members' own records, and the series may have further members that aren't given here. A pair of members is compared in the methods that have both. The methods disagree on it if two put it in opposite orders, each by more than any stated margin, and it's otherwise too close to tell if one is within that margin. Signs are counted likewise. A percentage is null where the mean size is within the margin. Agreement between methods doesn't show that they're right.", "quantities": [{"quantity": "the mean surface energy of its two faces, against free HF and H2O at 0 K, in J/m²", "methods_and_checks": ["Single points, in VASP unless another code is named, on r²SCAN+rVV10 structures that the learned potential PET-MAD searched, at 0 K with static nuclei. One-shot HSE06 is HSE06's energy and levels on r²SCAN+rVV10's orbitals, without self-consistency. It hasn't been checked against measurements. A search with twice the effort, from another seed, found a lower form, by over 0.02 J/m², in 3 of 34 films with an ending or moved ions that keep their phase. The largest gain was 0.09 J/m², or 8% of their mean surface energy. The records give the forms so found, but a film with no such start may have missed as much."], "members": [{"member": "n = 1", "r²SCAN+rVV10": 0.634, "r²SCAN": 0.437, "PBEsol": 0.43, "LDA": 0.517, "one-shot HSE06": 0.352}, {"member": "n = 2", "note": "The bare film that its change counts from lies on another cut of the crystal, so that change includes rearranging the film from one cut to the other.", "r²SCAN+rVV10": -0.026, "r²SCAN": -0.199, "PBEsol": -0.074, "LDA": -0.079, "one-shot HSE06": -0.153}], "agreement": {"margin": 0.02, "all methods": {"on_each_member's_sign": {"agree": 2, "disagree": 0}, "on_each_pair's_order": {"agree": 1, "disagree": 0}}, "r²SCAN against r²SCAN+rVV10": {"on_each_member's_sign": {"agree": 2, "disagree": 0}, "on_each_pair's_order": {"agree": 1, "disagree": 0}, "mean_difference": -0.185, "mean_absolute_difference_as_percent_of_the_mean_size": 56.1, "mean_absolute_difference_in_changes_between_members_as_percent_of_their_mean_size": 3.6}, "PBEsol against r²SCAN+rVV10": {"on_each_member's_sign": {"agree": 2, "disagree": 0}, "on_each_pair's_order": {"agree": 1, "disagree": 0}, "mean_difference": -0.126, "mean_absolute_difference_as_percent_of_the_mean_size": 38.2, "mean_absolute_difference_in_changes_between_members_as_percent_of_their_mean_size": 23.6}, "LDA against r²SCAN+rVV10": {"on_each_member's_sign": {"agree": 2, "disagree": 0}, "on_each_pair's_order": {"agree": 1, "disagree": 0}, "mean_difference": -0.085, "mean_absolute_difference_as_percent_of_the_mean_size": 25.8, "mean_absolute_difference_in_changes_between_members_as_percent_of_their_mean_size": 9.7}, "one-shot HSE06 against r²SCAN+rVV10": {"on_each_member's_sign": {"agree": 2, "disagree": 0}, "on_each_pair's_order": {"agree": 1, "disagree": 0}, "mean_difference": -0.205, "mean_absolute_difference_as_percent_of_the_mean_size": 62.0, "mean_absolute_difference_in_changes_between_members_as_percent_of_their_mean_size": 23.5}}}, {"quantity": "the film's energy over the compound's usual crystal, against free HF and H2O at 0 K, in meV per cation", "methods_and_checks": ["Single points, in VASP unless another code is named, on r²SCAN+rVV10 structures that the learned potential PET-MAD searched, at 0 K with static nuclei. One-shot HSE06 is HSE06's energy and levels on r²SCAN+rVV10's orbitals, without self-consistency. It hasn't been checked against measurements. A search with twice the effort, from another seed, found a lower form, by over 0.02 J/m², in 3 of 34 films with an ending or moved ions that keep their phase. The largest gain was 0.09 J/m², or 8% of their mean surface energy. The records give the forms so found, but a film with no such start may have missed as much."], "members": [{"member": "n = 1", "r²SCAN+rVV10": 116.6, "r²SCAN": 80.3, "PBEsol": 79.1, "LDA": 95.1, "one-shot HSE06": 64.7}, {"member": "n = 2", "note": "The bare film that its change counts from lies on another cut of the crystal, so that change includes rearranging the film from one cut to the other.", "r²SCAN+rVV10": -4.7, "r²SCAN": -36.6, "PBEsol": -13.6, "LDA": -14.5, "one-shot HSE06": -28.2}], "agreement": {"margin": 3.0, "all methods": {"on_each_member's_sign": {"agree": 2, "disagree": 0}, "on_each_pair's_order": {"agree": 1, "disagree": 0}}, "r²SCAN against r²SCAN+rVV10": {"on_each_member's_sign": {"agree": 2, "disagree": 0}, "on_each_pair's_order": {"agree": 1, "disagree": 0}, "mean_difference": -34.1, "mean_absolute_difference_as_percent_of_the_mean_size": 56.2, "mean_absolute_difference_in_changes_between_members_as_percent_of_their_mean_size": 3.6}, "PBEsol against r²SCAN+rVV10": {"on_each_member's_sign": {"agree": 2, "disagree": 0}, "on_each_pair's_order": {"agree": 1, "disagree": 0}, "mean_difference": -23.2, "mean_absolute_difference_as_percent_of_the_mean_size": 38.3, "mean_absolute_difference_in_changes_between_members_as_percent_of_their_mean_size": 23.6}, "LDA against r²SCAN+rVV10": {"on_each_member's_sign": {"agree": 2, "disagree": 0}, "on_each_pair's_order": {"agree": 1, "disagree": 0}, "mean_difference": -15.7, "mean_absolute_difference_as_percent_of_the_mean_size": 25.8, "mean_absolute_difference_in_changes_between_members_as_percent_of_their_mean_size": 9.6}, "one-shot HSE06 against r²SCAN+rVV10": {"on_each_member's_sign": {"agree": 2, "disagree": 0}, "on_each_pair's_order": {"agree": 1, "disagree": 0}, "mean_difference": -37.7, "mean_absolute_difference_as_percent_of_the_mean_size": 62.2, "mean_absolute_difference_in_changes_between_members_as_percent_of_their_mean_size": 23.4}}}, {"quantity": "the film's gap, in eV", "methods_and_checks": ["Single points, in VASP unless another code is named, on r²SCAN+rVV10 structures that the learned potential PET-MAD searched, at 0 K with static nuclei. One-shot HSE06 is HSE06's energy and levels on r²SCAN+rVV10's orbitals, without self-consistency. The crystals' ionisation energies in HSE06, one-shot or self-consistent, against 9 from photoemission on oxides and GaN: 7% off on average (our mark is 10%), and 3 are too large in size; the changes between them are 71% off (mark 50%), and 24 of 27 go the right way. This missed our marks. A search with twice the effort, from another seed, found a lower form, by over 0.02 J/m², in 3 of 34 films with an ending or moved ions that keep their phase. The largest gain was 0.09 J/m², or 8% of their mean surface energy. The records give the forms so found, but a film with no such start may have missed as much. One-shot gaps are wider than self-consistent ones by 10% in TiO2, 32% in CeO2, and within 5% of them in our other compounds that had both."], "members": [{"member": "n = 1", "r²SCAN+rVV10": 2.92, "one-shot HSE06": 4.25}, {"member": "n = 2", "note": "The bare film that its change counts from lies on another cut of the crystal, so that change includes rearranging the film from one cut to the other.", "r²SCAN+rVV10": 2.74, "one-shot HSE06": 3.98}], "agreement": {"margin": 0.05, "one-shot HSE06 against r²SCAN+rVV10": {"on_each_member's_sign": {"agree": 2, "disagree": 0}, "on_each_pair's_order": {"agree": 1, "disagree": 0}, "mean_difference": 1.28, "mean_absolute_difference_as_percent_of_the_mean_size": 45.4, "mean_absolute_difference_in_changes_between_members_as_percent_of_their_mean_size": 50.0}}}, {"quantity": "the crystal's ionisation energy through the film's faces, as their mean, in eV", "methods_and_checks": ["Single points, in VASP unless another code is named, on r²SCAN+rVV10 structures that the learned potential PET-MAD searched, at 0 K with static nuclei. One-shot HSE06 is HSE06's energy and levels on r²SCAN+rVV10's orbitals, without self-consistency. The crystals' ionisation energies in HSE06, one-shot or self-consistent, against 9 from photoemission on oxides and GaN: 7% off on average (our mark is 10%), and 3 are too large in size; the changes between them are 71% off (mark 50%), and 24 of 27 go the right way. This missed our marks. A search with twice the effort, from another seed, found a lower form, by over 0.02 J/m², in 3 of 34 films with an ending or moved ions that keep their phase. The largest gain was 0.09 J/m², or 8% of their mean surface energy. The records give the forms so found, but a film with no such start may have missed as much. One-shot gaps are wider than self-consistent ones by 10% in TiO2, 32% in CeO2, and within 5% of them in our other compounds that had both."], "members": [{"member": "n = 1", "r²SCAN+rVV10": 9.56, "one-shot HSE06": 10.41}, {"member": "n = 2", "note": "The bare film that its change counts from lies on another cut of the crystal, so that change includes rearranging the film from one cut to the other.", "r²SCAN+rVV10": 8.36, "one-shot HSE06": 9.2}], "agreement": {"margin": 0.05, "one-shot HSE06 against r²SCAN+rVV10": {"on_each_member's_sign": {"agree": 2, "disagree": 0}, "on_each_pair's_order": {"agree": 1, "disagree": 0}, "mean_difference": 0.845, "mean_absolute_difference_as_percent_of_the_mean_size": 9.4, "mean_absolute_difference_in_changes_between_members_as_percent_of_their_mean_size": 0.8}}}, {"quantity": "the energy of the change from the bare film, against free HF and H2O at 0 K, in eV for each (O replaced by 2 F)", "methods_and_checks": ["Single points, in VASP unless another code is named, on r²SCAN+rVV10 structures that the learned potential PET-MAD searched, at 0 K with static nuclei. One-shot HSE06 is HSE06's energy and levels on r²SCAN+rVV10's orbitals, without self-consistency. It hasn't been checked against measurements. A search with twice the effort, from another seed, found a lower form, by over 0.02 J/m², in 3 of 34 films with an ending or moved ions that keep their phase. The largest gain was 0.09 J/m², or 8% of their mean surface energy. The records give the forms so found, but a film with no such start may have missed as much."], "members": [{"member": "n = 1", "r²SCAN+rVV10": -0.562, "r²SCAN": -0.523, "PBEsol": -0.352, "LDA": -0.567, "one-shot HSE06": -0.411}, {"member": "n = 2", "note": "The bare film that its change counts from lies on another cut of the crystal, so that change includes rearranging the film from one cut to the other.", "r²SCAN+rVV10": -1.009, "r²SCAN": -0.963, "PBEsol": -0.733, "LDA": -0.941, "one-shot HSE06": -0.763}], "agreement": {"margin": 0.03, "all methods": {"on_each_member's_sign": {"agree": 2, "disagree": 0}, "on_each_pair's_order": {"agree": 1, "disagree": 0}}, "r²SCAN against r²SCAN+rVV10": {"on_each_member's_sign": {"agree": 2, "disagree": 0}, "on_each_pair's_order": {"agree": 1, "disagree": 0}, "mean_difference": 0.0425, "mean_absolute_difference_as_percent_of_the_mean_size": 5.4, "mean_absolute_difference_in_changes_between_members_as_percent_of_their_mean_size": 1.6}, "PBEsol against r²SCAN+rVV10": {"on_each_member's_sign": {"agree": 2, "disagree": 0}, "on_each_pair's_order": {"agree": 1, "disagree": 0}, "mean_difference": 0.243, "mean_absolute_difference_as_percent_of_the_mean_size": 30.9, "mean_absolute_difference_in_changes_between_members_as_percent_of_their_mean_size": 14.8}, "LDA against r²SCAN+rVV10": {"on_each_member's_sign": {"agree": 2, "disagree": 0}, "on_each_pair's_order": {"agree": 1, "disagree": 0}, "mean_difference": 0.0315, "mean_absolute_difference_as_percent_of_the_mean_size": 4.6, "mean_absolute_difference_in_changes_between_members_as_percent_of_their_mean_size": 16.3}, "one-shot HSE06 against r²SCAN+rVV10": {"on_each_member's_sign": {"agree": 2, "disagree": 0}, "on_each_pair's_order": {"agree": 1, "disagree": 0}, "mean_difference": 0.198, "mean_absolute_difference_as_percent_of_the_mean_size": 25.3, "mean_absolute_difference_in_changes_between_members_as_percent_of_their_mean_size": 21.3}}}, {"quantity": "the mean surface stress, in N/m", "methods_and_checks": ["Single points, in VASP unless another code is named, on r²SCAN+rVV10 structures that the learned potential PET-MAD searched, at 0 K with static nuclei. One-shot HSE06 is HSE06's energy and levels on r²SCAN+rVV10's orbitals, without self-consistency. It hasn't been checked against measurements. A search with twice the effort, from another seed, found a lower form, by over 0.02 J/m², in 3 of 34 films with an ending or moved ions that keep their phase. The largest gain was 0.09 J/m², or 8% of their mean surface energy. The records give the forms so found, but a film with no such start may have missed as much."], "members": [{"member": "n = 1", "r²SCAN+rVV10": 0.01}, {"member": "n = 2", "note": "The bare film that its change counts from lies on another cut of the crystal, so that change includes rearranging the film from one cut to the other.", "r²SCAN+rVV10": 1.58}]}]}